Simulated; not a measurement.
{"formula": "BaCaMgAsP", "space_group": "Cmc2_1", "property": "point defect", "of": {"defect": "Li on Mg's site"}, "method": {"name": "DD-RSH-CAM supercell at one k-point, with the atoms held where r²SCAN+rVV10 left them after a search in PBEsol, and corrected for its size", "program": "VASP 6.6.1, with our DFT code for the band gap and the permittivities, and pydefect 0.10.1 for the correction", "known_error": "Four deep acceptors' levels were 0.4 to 1.2 eV deeper than measured."}, "notes": ["Charges from +1 to −1 were calculated, in a supercell of 50 atoms whose images lie 11.3 Å apart. There, at one mean-value k-point, away from Γ, VASP relaxed ten defect structures with PBEsol, and then, with r²SCAN+rVV10, the best at each charge that the defect held. A relaxation stops, often at its first step in the second functional, once it is predicted to gain under 4 meV more in the first or 8 meV in the second, and that gain is counted. One that runs out of steps may have up to 50 meV left. The size correction (after Kumagai and Oba) uses a static permittivity of 14.7 to 17.4 by axis.", "Only the nearest neighbours are listed, so longer bonds may be left out.", "A shallow level's depth isn't the hybrid's own, since the model takes its mass and permittivity from the study in r²SCAN."], "caution": "Some of these results are doubtful; see the notes after them.", "structure": {"cell": {"a": 4.394, "b": 17.381, "c": 7.118}, "sites": [["Ba", "4a", 0, 0.2018, 0], ["Ca", "4a", 0, 0.0287, 0.309], ["Mg", "4a", 0, 0.4066, 0.1412], ["As", "4a", 0, 0.4443, 0.5171], ["P", "4a", 0, 0.1613, 0.5511]], "relaxed_in": "r²SCAN+rVV10", "starting_structure": "a calculated one from the Open Quantum Materials Database"}, "values": {"host_band_gap_eV": 1.46, "stable_charges": [0, -1], "transition_levels": [{"charges": "0/-1", "above_valence_band_eV": 0.02, "below_conduction_band_eV": 1.44, "kind": "shallow acceptor"}]}, "ground_state": {"method": "r²SCAN+rVV10", "program": "our DFT code", "energy_above_hull_meV_per_atom": 4, "magnetic_order": "none"}, "notes_on_the_results": {"notes": ["VASP then ran DD-RSH-CAM on two of the defect's structures and on the perfect cell, with the atoms held. Those are the states that were stable in r²SCAN or might become so, and the hybrid hasn't tested any other charge. The valence-band top is the perfect cell's highest level, moved by r²SCAN's step from its k-point to the true top, and the gap of 1.5 eV is DD-RSH-CAM's by our DFT code. DD-RSH-CAM's share of exact exchange falls from 100% at short range to 13% at long range, which is the inverse of the crystal's electronic permittivity, and is half way between at 0.4 Å.", "As the Fermi level rises through the gap, the defect's charge goes from 0 to −1. (0/−1) is shallow: no deeper state of its hole was found, and a hydrogen-like model with a calculated band mass of 0.44 free-electron masses binds it by roughly 0.023 eV. No positive state was found to be stable in the gap.", "Counting from the valence-band top, the study from r²SCAN+rVV10's energies, in HSE06's gap of 1.3 eV, has (0/−1) shallow, about 0.023 eV from the valence-band top by a hydrogen-like model.", "At a charge of −1, it has 2 P at 2.61 Å and 2 As at 2.80 Å, where Mg had 2 P at 2.57 Å and 2 As at 2.75 Å.", "In DD-RSH-CAM some of the charge is in a band at a charge of 0, so that state is left out.", "These further numbers aren't settled. A state at a charge of 0 isn't counted, since some of the charge is in a band. If it is counted, then by DD-RSH-CAM's own states, at 0 and −1, (0/−1) lies 0.25 eV above the valence-band top. The energy of so spread a hole depends on the cell. At its one k-point, the perfect crystal's highest filled level lies 0.13 eV below the valence-band top, and the hole gains up to 0.21 eV by exchange with itself.", "The remaining notes are on the crystal's structure and ground state.", "At its size, the gap in r²SCAN+rVV10 is typically 20 to 40% too narrow, by our tests, and can be under half the real one."]}, "run_times": {"this_property": ["Our DFT code, r²SCAN DFPT permittivity and Born charges with their ground state (10 atoms, 120 k-points, further k-points of its own for the field's response): 30 s on 16 vCPUs (AMD EPYC).", "Our DFT code, RPA@r²SCAN dielectric matrix at one q-point with its ground state (10 atoms, 4 k-points, 1,134 empty bands, 150 eV screening cutoff): 48 s on 16 vCPUs (Intel Xeon).", "Our DFT code, DD-RSH-CAM single point (10 atoms, 48 k-points): 71 s on 16 vCPUs (Intel Xeon).", "Our DFT code, DD-RSH-CAM's screened stand-in single point with band energies (10 atoms, 48 k-points, bands at 3 k-points): 1.8 min on 16 vCPUs (Intel Xeon).", "Our DFT code, r²SCAN single point, 2 runs (10 atoms): 15 s (40 k-points) and 27 s (162 k-points) on 4 vCPUs (AMD EPYC).", "Our DFT code, r²SCAN single point with band energies, 2 runs (10 atoms, 40 k-points): 12 s (bands at 8 k-points) and 29 s (bands at 63 k-points) on 4 vCPUs (AMD EPYC).", "Our DFT code, HSE06 single point with band energies (10 atoms, 48 k-points, bands at 2 k-points): 2.2 min on 16 vCPUs (Intel Xeon).", "Our DFT code, r²SCAN single point with band energies (10 atoms, 80 k-points, bands at 4 k-points): 15 s on 4 vCPUs (Intel Xeon).", "Our DFT code, r²SCAN DFPT Γ-point phonons, permittivity and Born charges with their ground state (10 atoms, 120 k-points, further k-points of its own for the field's response): 2.9 min on 16 vCPUs (Intel Xeon).", "pydefect, finite-size charge corrections, 10 runs: 1 to 3 s each on 4 vCPUs, summing to 21 s.", "Its runs, timed or not, include those on the perfect crystal, and the semilocal search for the defect's structures."]}}